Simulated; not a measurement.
{"film": "amorphous InGaZnO₄ of low density (5.53 g/cm³)", "defect": "one added H", "series": "Added H atoms in amorphous InGaZnO₄ of low density (5.53 g/cm³), from site to site", "method": "Plane-wave PAW DFT in our DFT code, at the one k-point (¼, ¼, ¼) and at the film's own fixed lattice. r²SCAN found the structures, with the middle of a smooth cutoff at 330 eV in the searches and then at 540 eV. HSE06, DD-PBE0 and HISS are single points at those structures, at 510 eV. DD-PBE0 has 1/ε∞ = 0.292 of exact exchange, by the film's calculated ε∞, and HISS is a double range-separated hybrid. An even number of electrons was relaxed without spin, and then tested for a lower magnetic state in r²SCAN, but in the hybrids only at saddles with a narrow gap. \"HSE06, relaxed\" is no single point, but has each structure converged again in HSE06. At each charge DFT relaxed starting structures about the site, and for a full shell that stayed there a learned potential proposed more. The lowest form at the site was taken, which needn't be the lowest in the cell. Where hops were searched, it then settled, step by step, into any lower minimum that it reaches with its electrons kept, either over less than 0.2 eV or, if that minimum is no hop away, by a way no higher than its lowest hop. Values are for the settled form unless they say otherwise. H was searched throughout one sphere, of radius 3.5 Å about an O, so its forms lie at different places. At +1 it's a hydroxyl. At −1 it was searched as H⁻ on metal, and separately as a hydroxyl beside two electrons that metals trap within 4.2 Å of the H, and a level takes the lower of those in each method unless it says otherwise. That second search mostly began by drawing two metals together as the O between them made way. It had no learned potential, hops or settling, so how fast its form arises is unknown, and charge 0 wasn't started from it. A hop moves an O or H by over 1.5 Å to another site, or changes what an H is bonded to. It keeps any trapped electrons at every minimum and saddle on its way, and in r²SCAN has a barrier back of at least 0.15 eV. Its barrier is r²SCAN's highest saddle over the start, with no zero-point energy or correction for images. Where it has several, those within 0.1 eV of that one were tested too, and some lower ones, as where its prefactor is large. Its rate adds the waiting time over any of them that lengthens the wait by a quarter or more in some method. An untested one may still be the slowest. A rate is along that one way, and counts no time in any minimum but the start. A hop's end may fall further. A single hop may be undone, so these aren't the activation energies of diffusion. Climbing-image nudged elastic bands (NEBs) ran towards the likeliest neighbouring minima. A saddle was sought at each hump, and any that converged was relaxed down both sides, until saddles, or NEBs with no hump, joined the two ends, or a few rounds had run. The lowest hops found are given, with each sort of end in turn. Rates are from harmonic transition-state theory with quantum modes and no thermal expansion, times Skodje and Truhlar's tunnelling factor for a parabolic barrier. A prefactor is one saddle's rate divided by exp(−barrier/kT), so it includes the zero-point energy, which the barrier leaves out. Every method's rate has r²SCAN's prefactor, in which any other mode within 15 cm⁻¹ of zero counts as 15. The modes are the whole cell's, at the lower cutoff. Structures and charges are r²SCAN's. In, Ga and Zn count as bonded to O within 2.65, 2.35 and 2.5 Å, and to H within 2.45, 2.2 and 2.25. A bond to O is broken or made if it passes that by 0.15 Å on both sides. Coordinates are in Å from the O, the vacant site, the H or the middle of two H.", "film's_making": "The film is modelled by 8 cubic, periodic and stoichiometric cells of 168 atoms, with no surface and no hydrogen of their own. A learned potential cooled each from a melt, at 10 K/ps from 1,900 to 700 K, in a swollen box that it then released, which left it less dense, with wider voids. r²SCAN relaxed the cells to zero pressure, though a cube keeps a shear stress of about 1 GPa, and aged them: it put a vacancy (neutral, and +2) or a proton at each O, or a hydride beside each metal atom, relaxed, undid that and relaxed again, and kept any form that was over 0.04 eV lower with no O–O or metal–metal bond. A wider search can still find lower ones. A sputtered or ALD film isn't made so, and its structure may differ.", "known_errors": "At 34 sites r²SCAN's search was repeated with twice the effort and another seed. Of their 50 lowest barriers, 37 stayed within 0.05 eV. The rest moved by a median of 24%, and three several-fold, mostly as the defect began in another form. At the full cutoff and with opposite finite differences, 12 hops' r²SCAN prefactors moved by 0.08 of a decade (root mean square; 20%), but the harmonic approximation itself wasn't tested. Converged again in cells eight times as large, in r²SCAN at the lower cutoff, 61 barriers moved by 0.10 eV (root mean square; 12% of their mean), and most where the defect rearranges the film widely. Nine more had saddles whose filled level lay over r²SCAN's conduction edge or within 0.3 eV of it, and at least four of those ionised. Even with their electrons kept at the defect, the nine fell by 25% on average (17% in HSE06 at those structures), and two by over 75%. At the same structures, 31 r²SCAN barriers differed in VASP by 0.05 eV (root mean square; 6%). Against the RPA at the same structures, 36 barriers of defects with H were on average 12% lower in r²SCAN, and 7 to 8% in HSE06 and DD-PBE0, while HISS's scattered by 12%. For 24 of bare vacancies, the root mean square difference was 5% in HSE06 and DD-PBE0, 10% in r²SCAN and 14% in HISS. ", "lab_check": "We found no measurement of single hops in a film, or of H⁻'s, so only H⁺'s long-range diffusion was tested. For H⁺ in crystalline In₂O₃, HSE06's diffusivity at 450 °C was 6 times the measured one, within our bar of 30 times, but its activation energy was 44% (0.21 eV) too high, which misses our bar of 25%. In amorphous InGaZnO₄, HSE06's diffusivity (a geometric mean of eight cells) was off from four measured ones by a factor of 12 (from the logarithms' root mean square), within the bar of 30, being about 12 times too low at 100 °C and 19 times too high at 400. Its activation energy was 54% (0.44 eV) over the slope through those four, which misses the bar of 25%, and the other methods' were 46 to 68% over. The search was widened after the first comparison, in which HSE06 had a factor of 14 and 61%. The four are from one study, by way of a later paper's figure, of films rich in H whose ratio we took to be 1:1:1, and don't lie on one line: deuterium's slope up to 200 °C is 0.89 eV, and H's from 300 °C is 1.29. In crystalline ZnO, where we set no bar as measured slopes disagree, HSE06's diffusivity at 300 °C was about 85 times two measured ones, which traps may lower. Models of films' anneals and transistors' drift that were built on like calculations have missed their tests against measurements.", "cell": {"atoms": "In24 Ga24 Zn24 O96", "side_Å": 13.13, "film's_density_g/cm³": 5.53}, "site": "cell 3, site 93, an O that was chosen at random, apart from its cell's others", "charges": [{"charge": "+1", "start": {"hydrogen_is": "a hydroxyl", "hydrogen": [{"nearest_O_Å": 0.989, "next_O_Å": 1.64, "between_those_O_Å": 2.61, "nearest_O's_metals": "Zn at 1.87 Å (4 O), Zn at 1.93 Å (4 O)", "Bader_charge_e": 0.63}]}, "search": "16 relaxations at neighbouring places, 35 NEBs and 38 saddles", "hops": [{"hop": "the proton moves to another O", "saddles_on_the_way": 1, "H_moves_Å": [0.92], "film's_change": {"furthest_move": "O by 1.79 Å", "move_over_0.5_Å": "4 O and 1 In", "bonds_broken": "1 In–O and 2 Zn–O", "bonds_made": "2 In–O"}, "saddle": {"its_unstable_mode_moves_most": "O", "hydrogen": [{"nearest_O_Å": 1.0, "next_O_Å": 1.73, "between_those_O_Å": 2.59, "nearest_O's_metals": "Ga at 1.97 Å (4 O), Zn at 2.13 Å (4 O), In at 2.26 Å (6 O)", "Bader_charge_e": 0.63}], "moving_O's_metals": "Zn at 1.83 Å (4 O), Zn at 1.84 Å (4 O)", "atoms_within_3.5_Å_of_the_moving_O_xyz": "O 0.00 0.00 0.00; H 0.15 1.73 -0.08; Zn 1.22 -0.69 1.18; Zn -1.83 -0.05 0.18; O 0.56 2.45 -0.63; O -1.60 0.56 -2.23; In -0.91 -2.75 -0.39; Zn 2.43 1.43 -0.78; O -2.02 -1.84 1.08; O 1.82 0.43 -2.39; O 2.88 0.62 0.96; O 0.98 -2.71 -1.25; Ga 1.66 -1.43 -2.38; O 0.18 -1.01 3.13; In 0.09 1.86 -2.76; O -3.17 1.31 0.23", "imaginary_wavenumber_cm⁻¹": 153}, "end": {"hydrogen_is": "a hydroxyl", "hydrogen": [{"nearest_O_Å": 0.965, "next_O_Å": 3.11, "between_those_O_Å": 3.31, "nearest_O's_metals": "Ga at 1.96 Å (4 O), Zn at 2.26 Å (4 O), In at 2.37 Å (6 O)", "Bader_charge_e": 0.59}]}, "end_over_the_start_eV": {"r²SCAN": 0.57, "HSE06": 0.59, "DD-PBE0": 0.58, "HISS": 0.56, "HSE06, relaxed": 0.58}, "barrier_eV": {"r²SCAN": 0.97, "HSE06": 0.93, "DD-PBE0": 0.91, "HISS": 0.83, "HSE06, relaxed": 0.91}, "barrier's_range_across_methods": {"eV": 0.14, "percent_of_their_mean": 15}, "zero-point_change_eV": 0.01, "rates": {"100 °C": {"prefactor_THz": 4.0, "log10_of_the_rate_per_second": {"r²SCAN": -0.5, "HSE06": 0.1, "DD-PBE0": 0.3, "HISS": 1.4, "HSE06, relaxed": 0.2}, "range_in_decades": 1.8, "H's_rate_over_D's": 1.3}, "250 °C": {"prefactor_THz": 4.1, "log10_of_the_rate_per_second": {"r²SCAN": 3.3, "HSE06": 3.7, "DD-PBE0": 3.8, "HISS": 4.6, "HSE06, relaxed": 3.8}, "range_in_decades": 1.3, "H's_rate_over_D's": 1.2}, "400 °C": {"prefactor_THz": 4.1, "log10_of_the_rate_per_second": {"r²SCAN": 5.4, "HSE06": 5.7, "DD-PBE0": 5.8, "HISS": 6.4, "HSE06, relaxed": 5.8}, "range_in_decades": 1.0, "H's_rate_over_D's": 1.1}}}, {"hop": "the proton moves to another O", "saddles_on_the_way": 7, "at_the_highest": "H turns on its O", "H_moves_Å": [2.83], "film's_change": {"furthest_move": "O by 1.40 Å", "move_over_0.5_Å": "8 O, 6 Zn and 2 In", "bonds_broken": "2 In–O and 6 Zn–O", "bonds_made": "3 In–O and 5 Zn–O"}, "saddle": {"its_unstable_mode_moves_most": "H", "hydrogen": [{"nearest_O_Å": 0.965, "next_O_Å": 2.51, "between_those_O_Å": 2.86, "nearest_O's_metals": "Zn at 1.90 Å (4 O), Zn at 1.92 Å (4 O)", "Bader_charge_e": 0.57}], "atoms_within_3.5_Å_of_the_moving_H_xyz": "H 0.00 0.00 0.00; O 0.68 0.24 0.63; Zn 0.30 2.12 0.77; Zn 2.27 -0.77 0.39; O -1.55 1.97 0.14; O -1.13 -2.28 0.93; O -0.50 0.75 -2.55; O 1.67 -1.79 -1.25; In -0.05 -2.78 -0.73; O 1.46 2.83 -0.63; In -1.77 2.29 -1.90", "imaginary_wavenumber_cm⁻¹": 198}, "end": {"hydrogen_is": "a hydroxyl", "hydrogen": [{"nearest_O_Å": 1.05, "next_O_Å": 1.48, "between_those_O_Å": 2.53, "nearest_O's_metals": "Ga at 1.97 Å (4 O), Zn at 2.01 Å (4 O), In at 2.21 Å (5 O)", "Bader_charge_e": 0.64}]}, "end_over_the_start_eV": {"r²SCAN": 0.16, "HSE06": -0.02, "DD-PBE0": -0.07, "HISS": -0.21, "HSE06, relaxed": -0.02}, "barrier_eV": {"r²SCAN": 1.05, "HSE06": 0.94, "DD-PBE0": 0.96, "HISS": 0.98, "HSE06, relaxed": 0.94}, "barrier's_range_across_methods": {"eV": 0.11, "percent_of_their_mean": 12}, "zero-point_change_eV": -0.03, "other_saddles_that_slow_it": [{"over_r²SCAN's_highest_eV": {"r²SCAN": -0.06, "HSE06": -0.07, "DD-PBE0": -0.08, "HISS": -0.12}, "imaginary_wavenumber_cm⁻¹": 21, "zero-point_change_eV": 0.02, "prefactor_THz": {"100 °C": 1.1, "250 °C": 1.3, "400 °C": 1.4}}, {"over_r²SCAN's_highest_eV": {"r²SCAN": -0.09, "HSE06": -0.06, "DD-PBE0": -0.09, "HISS": -0.16}, "imaginary_wavenumber_cm⁻¹": 72, "zero-point_change_eV": 0.05, "prefactor_THz": {"100 °C": 0.079, "250 °C": 0.087, "400 °C": 0.088}}, {"over_r²SCAN's_highest_eV": {"r²SCAN": -0.11, "HSE06": -0.15, "DD-PBE0": -0.21, "HISS": -0.33}, "imaginary_wavenumber_cm⁻¹": 47, "zero-point_change_eV": 0.08, "prefactor_THz": {"100 °C": 0.0082, "250 °C": 0.012, "400 °C": 0.014}}], "rates": {"100 °C": {"prefactor_THz": 12.0, "log10_of_the_rate_per_second": {"r²SCAN": -2.9, "HSE06": -1.3, "DD-PBE0": -1.0, "HISS": -0.4, "HSE06, relaxed": -1.2}, "range_in_decades": 2.4, "H's_rate_over_D's": 1.0}, "250 °C": {"prefactor_THz": 12.0, "log10_of_the_rate_per_second": {"r²SCAN": 0.9, "HSE06": 2.1, "DD-PBE0": 2.4, "HISS": 2.9, "HSE06, relaxed": 2.2}, "range_in_decades": 2.0, "H's_rate_over_D's": 1.0}, "400 °C": {"prefactor_THz": 12.0, "log10_of_the_rate_per_second": {"r²SCAN": 3.0, "HSE06": 3.9, "DD-PBE0": 4.2, "HISS": 4.7, "HSE06, relaxed": 4.0}, "range_in_decades": 1.6, "H's_rate_over_D's": 1.0}}, "notes": ["Its rates, and H's over D's (in r²SCAN), count the other saddles given too, while the barrier and the prefactor beside them are those of r²SCAN's highest alone. A height over it is from single points at both saddles, as the search left them, with spin tested only at a narrow gap. Relaxed HSE06 takes HSE06's."]}, {"hop": "the proton moves to another O", "saddles_on_the_way": 3, "H_moves_Å": [4.69], "film's_change": {"furthest_move": "O by 1.70 Å", "move_over_0.5_Å": "9 O and 4 Zn", "bonds_broken": "1 In–O and 5 Zn–O", "bonds_made": "3 In–O and 5 Zn–O"}, "saddle": {"its_unstable_mode_moves_most": "H", "hydrogen": [{"nearest_O_Å": 1.189, "next_O_Å": 1.22, "between_those_O_Å": 2.38, "nearest_O's_metals": "Ga at 1.87 Å (4 O), In at 2.22 Å (5 O), In at 2.39 Å (5 O)", "Bader_charge_e": 0.61}], "atoms_within_3.5_Å_of_the_moving_H_xyz": "H 0.00 0.00 0.00; O 0.34 -0.90 -0.69; O -0.69 0.71 0.72; In -1.75 -1.21 0.41; Ga 1.11 0.26 -1.94; Zn 0.73 0.91 1.99; Zn -1.52 2.38 0.37; O 1.17 2.07 -1.69; O 1.33 -0.91 2.47; O 2.96 -0.01 -0.10; O -0.43 0.12 -3.14; In 0.39 -3.12 -0.84; O -0.87 -3.08 0.84; O -2.05 2.21 -1.63; Zn 2.77 -1.48 1.39", "imaginary_wavenumber_cm⁻¹": 736}, "end": {"hydrogen_is": "a hydroxyl", "hydrogen": [{"nearest_O_Å": 0.971, "next_O_Å": 2.12, "between_those_O_Å": 2.78, "nearest_O's_metals": "Ga at 1.92 Å (4 O), In at 2.34 Å (5 O), In at 2.48 Å (6 O)", "Bader_charge_e": 0.59}]}, "end_over_the_start_eV": {"r²SCAN": 0.61, "HSE06": 0.55, "DD-PBE0": 0.53, "HISS": 0.47}, "barrier_eV": {"r²SCAN": 1.31, "HSE06": 1.16, "DD-PBE0": 1.13, "HISS": 1.06, "HSE06, relaxed": 1.15}, "barrier's_range_across_methods": {"eV": 0.24, "percent_of_their_mean": 21}, "zero-point_change_eV": -0.05, "rates": {"100 °C": {"prefactor_THz": 1.3, "log10_of_the_rate_per_second": {"r²SCAN": -5.5, "HSE06": -3.6, "DD-PBE0": -3.2, "HISS": -2.2, "HSE06, relaxed": -3.5}, "range_in_decades": 3.3, "H's_rate_over_D's": 4.0}, "250 °C": {"prefactor_THz": 0.55, "log10_of_the_rate_per_second": {"r²SCAN": -0.9, "HSE06": 0.6, "DD-PBE0": 0.8, "HISS": 1.5, "HSE06, relaxed": 0.6}, "range_in_decades": 2.4, "H's_rate_over_D's": 2.7}, "400 °C": {"prefactor_THz": 0.35, "log10_of_the_rate_per_second": {"r²SCAN": 1.7, "HSE06": 2.8, "DD-PBE0": 3.1, "HISS": 3.6, "HSE06, relaxed": 2.9}, "range_in_decades": 1.8, "H's_rate_over_D's": 2.2}}, "notes": ["At the end, relaxing in HSE06 led to another structure, with a move of 0.6 Å, so that has no value."]}]}, {"charge": "−1", "start": {"hydrogen_is": "H on metal", "hydrogen": [{"nearest_O_Å": 2.488, "its_metals": "Zn at 1.63 Å (4 O), In at 1.98 Å (4 O)", "Bader_charge_e": -0.41}]}, "search": "22 relaxations at neighbouring places, 19 NEBs and 21 saddles", "ionising": "It can give electrons to the conduction band, as it becomes a hydroxyl. In r²SCAN the lowest such way found has its top 0.93 eV over the start. That is only an upper bound, and has no rate, since the band lies well over its true edge at this k-point. That way is lower than any hop that was found at this charge, so in r²SCAN it would probably ionise first.", "hops": [{"hop": "H moves among the metals", "saddles_on_the_way": 2, "H_moves_Å": [3.08], "film's_change": {"furthest_move": "Zn by 2.35 Å", "move_over_0.5_Å": "1 Zn and 2 O", "bonds_broken": "2 Zn–O", "bonds_made": "1 In–O"}, "saddle": {"its_unstable_mode_moves_most": "H", "hydrogen": [{"nearest_O_Å": 2.544, "its_metals": "Zn at 1.67 Å (3 O), In at 2.34 Å (4 O)", "Bader_charge_e": -0.43}], "atoms_within_3.5_Å_of_the_moving_H_xyz": "H 0.00 0.00 0.00; Zn 0.05 0.40 1.62; In -1.77 -1.45 0.50; O -0.45 -1.39 2.08; O -1.85 1.42 1.54; O 1.62 -0.69 -2.32; Zn 0.19 -2.18 -1.92; O -1.72 -1.74 -1.59; O 0.55 1.95 2.66; O -1.94 1.03 -2.54; Ga 1.88 1.20 -2.64", "imaginary_wavenumber_cm⁻¹": 114}, "end": {"hydrogen_is": "H on metal", "hydrogen": [{"nearest_O_Å": 2.648, "its_metals": "Zn at 1.54 Å (2 O)", "Bader_charge_e": -0.37}]}, "end_over_the_start_eV": {"r²SCAN": 0.61, "HSE06": 0.64, "DD-PBE0": 0.71, "HISS": 0.79, "HSE06, relaxed": 0.63}, "barrier_eV": {"r²SCAN": 1.08, "HSE06": 1.04, "DD-PBE0": 1.05, "HISS": 1.07, "HSE06, relaxed": 1.04}, "barrier's_range_across_methods": {"eV": 0.04, "percent_of_their_mean": 4}, "zero-point_change_eV": -0.03, "rates": {"100 °C": {"prefactor_THz": 12.0, "log10_of_the_rate_per_second": {"r²SCAN": -1.5, "HSE06": -0.9, "DD-PBE0": -1.1, "HISS": -1.3, "HSE06, relaxed": -1.0}, "range_in_decades": 0.6, "H's_rate_over_D's": 1.4}, "250 °C": {"prefactor_THz": 9.8, "log10_of_the_rate_per_second": {"r²SCAN": 2.6, "HSE06": 3.0, "DD-PBE0": 2.9, "HISS": 2.7, "HSE06, relaxed": 3.0}, "range_in_decades": 0.4, "H's_rate_over_D's": 1.2}, "400 °C": {"prefactor_THz": 9.0, "log10_of_the_rate_per_second": {"r²SCAN": 4.9, "HSE06": 5.2, "DD-PBE0": 5.1, "HISS": 5.0, "HSE06, relaxed": 5.2}, "range_in_decades": 0.3, "H's_rate_over_D's": 1.2}}}, {"hop": "H moves among the metals", "saddles_on_the_way": 2, "H_moves_Å": [3.92], "film's_change": {"furthest_move": "O by 0.91 Å", "move_over_0.5_Å": "3 O", "bonds_broken": "2 In–O"}, "saddle": {"its_unstable_mode_moves_most": "H", "hydrogen": [{"nearest_O_Å": 2.264, "its_metals": "In at 1.77 Å (4 O)", "Bader_charge_e": -0.41}], "atoms_within_3.5_Å_of_the_moving_H_xyz": "H 0.00 0.00 0.00; In 0.94 -0.89 1.22; Ga -0.78 1.74 -1.10; O -1.92 0.27 -1.16; O 1.91 -1.24 -0.63; O -1.04 -0.18 2.19; O 0.91 1.54 -1.74; In -1.37 -1.73 -1.41; Ga -0.91 1.65 2.10; O -1.13 2.54 0.51; In 1.41 -0.36 -2.45; O 0.85 1.79 2.60; O 0.27 -2.83 1.63; O -0.46 -1.06 -3.17", "imaginary_wavenumber_cm⁻¹": 367}, "end": {"hydrogen_is": "H on metal", "hydrogen": [{"nearest_O_Å": 2.354, "its_metals": "In at 1.78 Å (4 O), In at 2.01 Å (4 O)", "Bader_charge_e": -0.43}]}, "end_over_the_start_eV": {"r²SCAN": 0.5, "HSE06": 0.45, "DD-PBE0": 0.44, "HISS": 0.43}, "barrier_eV": {"r²SCAN": 1.19, "HSE06": 1.23, "DD-PBE0": 1.25, "HISS": 1.36, "HSE06, relaxed": 1.25}, "barrier's_range_across_methods": {"eV": 0.16, "percent_of_their_mean": 13}, "zero-point_change_eV": -0.05, "rates": {"100 °C": {"prefactor_THz": 30.0, "log10_of_the_rate_per_second": {"r²SCAN": -2.7, "HSE06": -3.2, "DD-PBE0": -3.5, "HISS": -4.9, "HSE06, relaxed": -3.4}, "range_in_decades": 2.2, "H's_rate_over_D's": 1.4}, "250 °C": {"prefactor_THz": 24.0, "log10_of_the_rate_per_second": {"r²SCAN": 1.9, "HSE06": 1.5, "DD-PBE0": 1.3, "HISS": 0.3, "HSE06, relaxed": 1.4}, "range_in_decades": 1.6, "H's_rate_over_D's": 1.3}, "400 °C": {"prefactor_THz": 22.0, "log10_of_the_rate_per_second": {"r²SCAN": 4.4, "HSE06": 4.1, "DD-PBE0": 4.0, "HISS": 3.2, "HSE06, relaxed": 4.0}, "range_in_decades": 1.2, "H's_rate_over_D's": 1.3}}, "notes": ["At the end, relaxing in HSE06 led to another structure, with a move of 0.9 Å, so that has no value."]}]}], "note_on_the_runs": "A run of rough relaxations has up to four, with the time of all and the steps of the longest.", "run_times": ["rough r²SCAN relaxations of a search, in our DFT code, 11 runs (169 atoms): 138 to 560 s each on 8 vCPUs (AMD EPYC).", "rough r²SCAN bands, with their saddles and descents, in our DFT code, 54 runs (169 atoms): 99 to 3,074 s each on 8 vCPUs (AMD EPYC).", "r²SCAN saddle search and single point, in our DFT code, 6 runs (169 atoms): 297 to 512 s each on 8 vCPUs (AMD EPYC).", "single points in HSE06, DD-PBE0, HISS, with the search for lower states, in our DFT code, 10 runs (169 atoms): 41 to 87 s each on one H200.", "HSE06 saddle search and single point, in our DFT code, 5 runs (169 atoms): 27 to 31 s each on one H200.", "r²SCAN relaxation and single point, in our DFT code, 5 runs (169 atoms): 237 to 304 s each on 8 vCPUs (AMD EPYC).", "HSE06 relaxation and single point, in our DFT code, 5 runs (169 atoms): 21 to 30 s each on one H200.", "the whole cell's rough r²SCAN force constants, by finite differences, in our DFT code, 7 runs (169 atoms): 183 to 211 s each on one H200.", "the whole cell's rough r²SCAN force constants, by finite differences, in our DFT code, 3 runs (169 atoms): 205 to 207 s each on one H100.", "single points in r²SCAN, HSE06, DD-PBE0, HISS, with the search for lower states, in our DFT code, 5 runs (169 atoms): 40 to 66 s each on one H100."]}